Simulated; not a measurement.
{"formula": "Ni3P", "space_group": "I-4", "property": "the elastic constants, and the bulk, shear and Young's moduli, in HSE06", "method": {"name": "small strains in HSE06, starting from the crystal as relaxed in HSE06", "program": "dft", "run_in": "HSE06", "in_general": "The crystal is relaxed in HSE06, with D3 dispersion if its ground state is in HSE06+D3 or has layers, chains or molecules, and strained slightly along each independent direction, in its magnetic order. Each cell's atoms are relaxed on a coarse k-mesh, and r²SCAN's change of stress on a fine one corrects for that, except in magnetic, correlated or nearly gapless insulators. The moduli are Hill's means at 0 K. The DFT code relaxes the crystal and each strained cell's atoms, and gives the stresses. Our own scripts combine them and fit the constants."}, "caution": "Some of these results are doubtful; see the notes after them.", "values": {"bulk_modulus_in_HSE06_in_GPa": 202, "shear_modulus_in_HSE06_in_GPa": 75, "Young's_modulus_in_HSE06_in_GPa": 199}, "structure": {"cell": {"a": 8.975, "c": 4.292}, "sites": [["Ni", "8g", 0.0315, 0.1341, 0.2336], ["Ni", "8g", 0.0764, 0.6102, 0.0121], ["Ni", "8g", 0.1684, 0.7197, 0.5089], ["P", "8g", 0.0504, 0.2088, 0.7307]], "relaxed_in": "HSE06", "starting_structure": "a measured one from the Crystallography Open Database"}, "notes_on_the_results": {"notes": ["The DFT code strained the relaxed crystal in HSE06. Its largest moment is 0.82 μB. Its stresses are corrected for a coarse k-mesh by runs of r²SCAN. r²SCAN has next to no gap there, so a second coarse mesh checks that correction. HSE06 is poor for d metals. In a magnetic alloy or element, HSE06 has several states of the d orbitals, and one of lower symmetry may lie below this one. In our tests in HSE06 one did in four of eight such metals, by 0.04 to 0.21 eV per atom.", "Elastic constants in GPa (atoms relaxed under strains of about 2%, x along a and y in the plane of a and b): C₁₁ = 286, C₁₂ = 171, C₁₃ = 148, C₃₃ = 309, C₄₄ = 77.6, C₆₆ = 83.0, C₁₆ = −1.6.", "A polycrystal, by Hill's mean: bulk modulus 202 GPa, shear modulus 74.5 GPa, Young's modulus 199 GPa, Poisson's ratio 0.34.", "With 45 k-points on the coarse mesh in place of 24, the bulk and shear moduli are 200 and 72.4 GPa, and single strains' stiffnesses move by up to 7%.", "Held at HSE06's lattice and not its own, and with its atoms relaxed, r²SCAN gives a bulk modulus of 204 GPa and a shear modulus of 58.7 GPa."], "on_the_method": {"caveats": ["The DFT code strained the relaxed crystal in HSE06. Its largest moment is 0.82 μB. Its stresses are corrected for a coarse k-mesh by runs of r²SCAN.", "With 45 k-points on the coarse mesh in place of 24, the bulk and shear moduli are 200 and 72.4 GPa, and single strains' stiffnesses move by up to 7%.", "r²SCAN has next to no gap there, so a second coarse mesh checks that correction. HSE06 is poor for d metals. In a magnetic alloy or element, HSE06 has several states of the d orbitals, and one of lower symmetry may lie below this one. In our tests in HSE06 one did in four of eight such metals, by 0.04 to 0.21 eV per atom."]}}, "run_times": {"this_calculation": ["r²SCAN relaxation in a fixed cell for the elastic constants, 10 runs (16 atoms, 11×11×11 k-mesh, spin-polarised): from 9.7 min (6 steps) to 67 min (5 steps) on 16 vCPUs, summing to 7.0 h.", "HSE06 relaxation in a fixed cell for the elastic constants, 5 runs (16 atoms, 24 k-points, spin-polarised, 6 steps): 20 to 62 min each on 16 vCPUs, summing to 3.2 h.", "r²SCAN single point for the elastic constants, 18 runs (16 atoms, spin-polarised): from 44 s (24 k-points) to 3.5 min (45 k-points) on 4 vCPUs (AMD EPYC), summing to 31 min.", "r²SCAN single point for the elastic constants, 10 runs (16 atoms, 11×11×11 k-mesh, spin-polarised): 4.4 to 37 min each on 16 vCPUs, summing to 2.8 h.", "HSE06 single point for the elastic constants, 4 runs (16 atoms, 45 k-points, spin-polarised): 16 to 49 min each on 16 vCPUs, summing to 1.9 h.", "Together these used 239 vCPU-hours."]}}